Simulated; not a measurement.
{"formula": "NiRu2Ir6", "space_group": "C2/m", "property": "optical response and colour of a metal", "method": {"name": "r²SCAN", "program": "dft", "known_error": "In our tests on 21 metals, its reflectance near 633 nm missed the measured one by 4 percentage points in the median, but by 19 to 28 in copper, TiN and AuAl₂, and in an earlier test by 38 in VN."}, "notes": ["The spectrum is that of independent particles, without local fields or spin–orbit coupling. The free electrons' damping isn't calculated, but taken as 0.1 eV. The transitions between bands are smeared by 0.1 eV, and their lifetimes, which would smooth peaks and dips, are left out.", "A reflectance is a flat surface's at normal incidence, and the colour is that of its mirror reflection in daylight. They and ε are means over polarisations. The film is free-standing and has that mean ε, and the sunlight is AM1.5G. The sphere is far smaller than the wavelength, and a value for a range is a mean over photon energy.", "The lowest plasmon is taken as the first energy at which ε₁ rises through zero with an ε₂ under 2, or under 5 if that zero is sharp."], "structure": {"cell": {"a": 8.509, "b": 3.791, "c": 8.057, "beta": 108.5}, "sites": [["Ni", "2a", 0, 0, 0], ["Ru", "4i", 0.3324, 0, 0.7813], ["Ir", "4i", 0.0004, 0, 0.3312], ["Ir", "4i", 0.3292, 0, 0.4408], ["Ir", "4i", 0.3328, 0, 0.1073]], "relaxed_in": "r²SCAN", "starting_structure": "a calculated one from the Alexandria database"}, "values": {"unscreened_plasma_energy_of_free_electrons_eV": 5.32, "least_unscreened_plasma_energy_over_polarisations_eV": 5.01, "polarisation_of_plasmon_and_onset": "none, as they are those of the mean ε", "lowest_plasmon_eV": null, "interband_onset_eV": null, "reflectance_percent": {"450 nm": 74, "550 nm": 75, "633 nm": 77, "650 nm": 77}, "permittivity_at_633_nm": {"ε1": -27, "ε2": 40}, "interband_ε2": {"0.5 eV": 299, "0.75 eV": 171, "1 eV": 96, "1.25 eV": 66, "1.5 eV": 53, "2 eV": 39, "3 eV": 21, "5 eV": 6.2}, "plasmonic_quality_−ε1/ε2_at_633_nm": 0.67, "colour_CIELAB": {"L*": 89, "a*": 1, "b*": 1, "C*": 1}, "sunlight_absorbed_by_an_opaque_piece_percent": 21, "daylight_through_a_10_nm_film_percent": 9, "width_of_hyperbolic_range_eV": 0.0, "absorption_of_a_small_sphere_in_water_um2_per_um3": {"400 to 700 nm": 6.7, "700 to 1350 nm": 1.7}, "mean_interband_ε2_from_800_to_2500_nm": 124}, "ground_state": {"method": "r²SCAN", "program": "dft", "energy_above_hull_meV_per_atom": 30, "magnetic_order": "none"}, "notes_on_the_results": {"notes": ["The free electrons' plasma energy is 5.32 eV (5.5 nearly perpendicular to the bc plane, 5.4 along b and 5.0 at 6° from c). The mean ε₁ first rises through zero at 9.02 eV, but with an ε₂ of 3.2 that is too damped to count as a plasmon. With such a loss a zero counts only if its width is under a fifth of its energy, and this one's width is 5.64 eV. The mean ε has no plasmon up to 24 eV.", "The mean ε₂ of the transitions between bands is already over 1 at 0.3 eV, the lowest energy that is looked at, so no onset is given.", "The absorption of a small sphere of it in water has no strong, clear peak between 0.5 and 5 eV, but rises to 47 μm² per μm³ by 5 eV. The sphere's plasmon needs ε₁ near −3.5 and a small ε₂."]}, "run_times": {"this_property": ["r²SCAN single point with independent-particle optics (9 atoms, 540 k-points, 162 bands, k·p interpolation between the k-points): 4.8 min on 4 vCPUs (AMD EPYC)."]}}